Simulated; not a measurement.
{"series": "Defects on Te's site in ZnTe, at a charge of −2, as scatterers of heat", "what_changes": "the guest", "about": "These values are gathered from the members' own records, and the series may have further members that aren't given here. A pair of members is compared in the methods that have both. The methods disagree on it if two put it in opposite orders, each by more than any stated margin, and it's otherwise too close to tell if one is within that margin. Signs are counted likewise. A percentage is null where the mean size is within the margin. Agreement between methods doesn't show that they're right.", "quantities": [{"quantity": "the thermal resistivity that 1e20 defects per cm³ add at 300 K, in m K/kW", "methods_and_checks": ["Each value is from VASP's force constants in that method, our T-matrix for one defect, and phono3py's Boltzmann equation, with our own sum over the three lowest branches. HSE06 and PBEsol take part of their force constants from r²SCAN, so the three aren't independent. Scattering by free carriers is left out, and for dopants that give them the measured added resistivity is typically four times r²SCAN's. For other impurities r²SCAN's is typically off by a factor of 1.6, either way. Both missed our pass mark of 1.5. Defects nearly always lower the conductivity, so the tally of signs says little here."], "members": [{"member": "C", "r²SCAN": 27.8, "HSE06": 28.8, "PBEsol": 25.4}, {"member": "Si", "r²SCAN": 16.3, "HSE06": 17.5, "PBEsol": 16.5}, {"member": "Ge", "r²SCAN": 11.2, "HSE06": 12.8, "PBEsol": 12.9}, {"member": "Sn", "r²SCAN": 17.3, "HSE06": 19.6, "PBEsol": 20.3}], "agreement": {"all methods": {"on_each_member's_sign": {"agree": 4, "disagree": 0}, "on_each_pair's_order": {"agree": 6, "disagree": 0}}, "HSE06 against r²SCAN": {"on_each_member's_sign": {"agree": 4, "disagree": 0}, "on_each_pair's_order": {"agree": 6, "disagree": 0}, "mean_difference": 1.53, "mean_absolute_difference_as_percent_of_the_mean_size": 8.4, "mean_absolute_difference_in_changes_between_members_as_percent_of_their_mean_size": 8.5}, "PBEsol against r²SCAN": {"on_each_member's_sign": {"agree": 4, "disagree": 0}, "on_each_pair's_order": {"agree": 6, "disagree": 0}, "mean_difference": 0.625, "mean_absolute_difference_as_percent_of_the_mean_size": 10.1, "mean_absolute_difference_in_changes_between_members_as_percent_of_their_mean_size": 34.8}}}, {"quantity": "the fall in the conductivity, as a mean over directions, at 300 K with 1e20 defects per cm³, in per cent", "methods_and_checks": ["Each value is from VASP's force constants in that method, our T-matrix for one defect, and phono3py's Boltzmann equation, with our own sum over the three lowest branches. HSE06 and PBEsol take part of their force constants from r²SCAN, so the three aren't independent. Scattering by free carriers is left out, and for dopants that give them the measured added resistivity is typically four times r²SCAN's. For other impurities r²SCAN's is typically off by a factor of 1.6, either way. Both missed our pass mark of 1.5. Defects nearly always lower the conductivity, so the tally of signs says little here."], "members": [{"member": "C", "r²SCAN": 33.7, "HSE06": 33.5, "PBEsol": 35.4}, {"member": "Si", "r²SCAN": 22.9, "HSE06": 23.4, "PBEsol": 26.2}, {"member": "Ge", "r²SCAN": 16.9, "HSE06": 18.2, "PBEsol": 21.8}, {"member": "Sn", "r²SCAN": 23.9, "HSE06": 25.5, "PBEsol": 30.5}], "agreement": {"margin": 1.0, "all methods": {"on_each_member's_sign": {"agree": 4, "disagree": 0}, "on_each_pair's_order": {"agree": 5, "disagree": 0, "too_close_to_tell": 1}}, "HSE06 against r²SCAN": {"on_each_member's_sign": {"agree": 4, "disagree": 0}, "on_each_pair's_order": {"agree": 5, "disagree": 0, "too_close_to_tell": 1}, "mean_difference": 0.8, "mean_absolute_difference_as_percent_of_the_mean_size": 3.7, "mean_absolute_difference_in_changes_between_members_as_percent_of_their_mean_size": 12.1}, "PBEsol against r²SCAN": {"on_each_member's_sign": {"agree": 4, "disagree": 0}, "on_each_pair's_order": {"agree": 5, "disagree": 0, "too_close_to_tell": 1}, "mean_difference": 4.12, "mean_absolute_difference_as_percent_of_the_mean_size": 16.9, "mean_absolute_difference_in_changes_between_members_as_percent_of_their_mean_size": 31.7}}}, {"quantity": "the guest's mean stiffness against being moved alone, as a change in per cent from that of the atom that it replaces", "methods_and_checks": ["Each value is from VASP's force constants in that method, our T-matrix for one defect, and phono3py's Boltzmann equation, with our own sum over the three lowest branches. HSE06 and PBEsol take part of their force constants from r²SCAN, so the three aren't independent. Scattering by free carriers is left out, and for dopants that give them the measured added resistivity is typically four times r²SCAN's. For other impurities r²SCAN's is typically off by a factor of 1.6, either way. Both missed our pass mark of 1.5."], "members": [{"member": "C", "r²SCAN": 97.0, "HSE06": 99.0, "PBEsol": 93.0}, {"member": "Si", "r²SCAN": 54.0, "HSE06": 53.0, "PBEsol": 49.0}, {"member": "Ge", "r²SCAN": 49.0, "HSE06": 48.0, "PBEsol": 43.0}, {"member": "Sn", "r²SCAN": 43.0, "HSE06": 41.0, "PBEsol": 38.0}], "agreement": {"margin": 2.0, "all methods": {"on_each_member's_sign": {"agree": 4, "disagree": 0}, "on_each_pair's_order": {"agree": 6, "disagree": 0}}, "HSE06 against r²SCAN": {"on_each_member's_sign": {"agree": 4, "disagree": 0}, "on_each_pair's_order": {"agree": 6, "disagree": 0}, "mean_difference": -0.5, "mean_absolute_difference_as_percent_of_the_mean_size": 2.5, "mean_absolute_difference_in_changes_between_members_as_percent_of_their_mean_size": 7.2}, "PBEsol against r²SCAN": {"on_each_member's_sign": {"agree": 4, "disagree": 0}, "on_each_pair's_order": {"agree": 6, "disagree": 0}, "mean_difference": -5.0, "mean_absolute_difference_as_percent_of_the_mean_size": 8.2, "mean_absolute_difference_in_changes_between_members_as_percent_of_their_mean_size": 3.6}}}]}